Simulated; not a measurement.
{"formula": "AgBO2", "space_group": "I-42d", "property": "electronic permittivity and Born charges", "method": {"name": "HSE06 perturbation theory, with the ions held, on the structure from r²SCAN", "program": "dft", "known_error": "In our tests of HSE06 on 19 crystals without moments, the electronic permittivity was typically 2% from the measured one, and at worst 35% too low."}, "notes": ["The indices and the reflectance, at normal incidence, hold well below the gap and above the vibrations, and the polarisability is by Clausius and Mossotti's relation. A single permittivity is a mean over directions, and the single index and the reflectance follow from the mean electronic permittivity. The principal indices are listed lowest first, and the birefringence is their spread.", "Tensors have x along a and y in the plane of a and b, and a Born tensor is that of the atom at its site's listed position, with a row for each direction of the field.", "The structure's stability wasn't tested in HSE06.", "The remaining notes are on the crystal's structure and ground state.", "r²SCAN puts Cu's and Ag's filled d levels too high, so such a compound's gap is typically 0.8 to 1.5 eV too narrow, and can close."], "caution": "The crystal's structure or ground state is in some doubt; see the notes after the results.", "structure": {"cell": {"a": 4.671, "c": 6.761}, "sites": [["Ag", "4a", 0, 0, 0], ["B", "4b", 0, 0, 0.5], ["O", "8d", 0.4108, 0.25, 0.125]], "relaxed_in": "r²SCAN", "starting_structure": "a guess, made by putting other elements into a known structure and scaling its cell"}, "values": {"electronic_permittivity": 4.04, "refractive_index": 2.01, "principal_refractive_indices": [2.006, 2.011, 2.011], "birefringence": 0.005, "reflectance_below_the_gap": 0.113, "electronic_polarisability_Å3_per_formula_unit": 4.43, "electronic_permittivity_tensor": [[4.04, 0, 0], [0, 4.04, 0], [0, 0, 4.03]], "born_charges_e": [{"site": "Ag", "mean": 1.41, "tensor": [[1.45, -0.01, 0], [0.01, 1.45, 0], [0, 0, 1.33]]}, {"site": "B", "mean": 2.88, "tensor": [[2.92, 0.12, 0], [-0.12, 2.92, 0], [0, 0, 2.8]]}, {"site": "O", "mean": -2.15, "tensor": [[-1.74, 0, 0], [0, -2.63, 0.64], [0, 0.65, -2.07]]}]}, "ground_state": {"method": "r²SCAN", "program": "dft", "energy_above_hull_meV_per_atom": 133, "magnetic_order": "none"}, "notes_on_the_results": {"notes": ["The remaining notes are on the crystal's structure and ground state.", "The crystal's relaxation moved far from the starting structure.", "Another structure of this formula, one from the Materials Project in space group Pbcn, lies 133 meV per atom below the crystal."]}, "run_times": {"this_property": ["HSE06 single point (8 atoms, 75 k-points): 8 s on 16 vCPUs (AMD EPYC).", "HSE06 DFPT permittivity and Born charges with their ground state (8 atoms, 75 k-points, further k-points of its own for the field's response): 20 s on 16 vCPUs (AMD EPYC).", "Together these used 7.5 vCPU-minutes."]}}